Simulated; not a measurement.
{"formula": "SnTe2S6", "space_group": "C2/m", "property": "effective masses", "method": {"name": "r²SCAN+rVV10 without spin–orbit coupling or phonons, as the bare bands' conductivity masses, averaged over each edge's carriers at 300 K", "program": "The DFT code and BoltzTraP2 26.3.1", "known_error": "In our tests against HSE06 with spin–orbit coupling, r²SCAN's mean masses were 8% off for the electrons of 12 semiconductors and 13% off for the holes of nine, which were mostly too light."}, "notes": ["A carrier's mass is the harmonic mean over directions.", "The distance to the next band is the least at one k-point, among the states within 0.1 eV of the edge.", "Spin–orbit coupling on its heavy atoms can change the masses markedly.", "Coordinates of k are in the reciprocal axes of the conventional cell.", "The remaining notes are on the crystal's structure and ground state.", "Without spin–orbit coupling, a narrow gap in r²SCAN+rVV10 of a compound of Sb, Te, Hg or Tl can be too wide as well as too narrow."], "values": {"electron_mass_mₑ": 0.31, "electron_masses_by_direction_mₑ": {"along b": 0.2, "at 26° from [101]": 0.25, "at 15° from [10−1]": 1.4}, "electron_mass_within_layers_mₑ": 0.22, "electron_density_of_states_mass_mₑ": 0.54, "effective_density_of_conduction_states_at_300_K_per_cm3": 9.9e+18, "conduction_bottom_at": "zone-boundary point k = (1, 0, −0.5)", "distance_to_the_next_conduction_band_eV": 0.15, "hole_mass_mₑ": 1.0, "hole_masses_by_direction_mₑ": {"at 25° from [101]": 0.66, "along b": 0.94, "at 16° from [10−1]": 3.2}, "hole_mass_within_layers_mₑ": 0.77, "hole_density_of_states_mass_mₑ": 4.6, "effective_density_of_valence_states_at_300_K_per_cm3": 2.4e+20, "valence_top_at": "near k = (0.62, 0.1, 0.34)", "distance_to_the_next_valence_band_eV": 0.02}, "structure": {"cell": {"a": 16.111, "b": 3.753, "c": 7.366, "beta": 100.21}, "sites": [["Sn", "2a", 0, 0, 0], ["Te", "4i", 0.3361, 0, 0.6772], ["S", "4i", 0.1585, 0, 0.0524], ["S", "4i", 0.1547, 0, 0.5658], ["S", "4i", 0.4973, 0, 0.7528]], "relaxed_in": "r²SCAN+rVV10", "starting_structure": "a calculated one from the Alexandria database"}, "ground_state": {"method": "r²SCAN+rVV10", "program": "dft", "energy_above_hull_meV_per_atom": 63, "magnetic_order": "none"}, "run_times": {"this_property": ["r²SCAN+rVV10 single point with band energies, 5 runs (9 atoms, 120 k-points): from 7 s (bands at 80 k-points) to 11 s (bands at 266 k-points) on 16 vCPUs, summing to 49 s.", "r²SCAN+rVV10 single point with band energies (9 atoms, 120 k-points, bands at 1 k-point): 9 s on 4 vCPUs (AMD EPYC).", "BoltzTraP2, band interpolation and Boltzmann transport (9 atoms, 4 bands, 587 irreducible k-points): 6 s on 4 vCPUs (AMD EPYC).", "Together these used 14 vCPU-minutes."]}}